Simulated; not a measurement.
{"formula": "ScRu2Al2", "space_group": "P4/mbm", "property": "Mössbauer parameters", "of": {"nucleus": "99Ru"}, "method": {"name": "r²SCAN", "program": "dft", "known_error": "In our tests its isomer shifts missed 11 measured ones by 0.06 mm/s on average, of a range of 1.9."}, "notes": ["The parameters are for atoms at rest. Velocities are for the γ ray of 89.4 keV. The coupling is eQVzz, for the excited level's tabulated quadrupole moment Q of +231 mb (Stone, IAEA, INDC(NDS)-0833, 2021).", "The isomer shift is against Ru metal, from the density at the nucleus by a straight line that is fitted to the measured shifts of 11 sites. Four of those are complex ions, which we calculated in salts of our own choice. We haven't compared this nucleus's calculated couplings with measured ones.", "Where the asymmetry is near 1, the signs and Vzz's axis say little."], "values": {"sites": {"Ru": {"isomer_shift_mm_per_s": -0.31, "quadrupole_coupling_mm_per_s": 0.68, "Vzz_1e21_V_per_m2": 8.74, "asymmetry": 0.91, "Vzz_axis": "at right angles to c"}}}, "structure": {"cell": {"a": 7.061, "c": 3.068}, "sites": [["Sc", "2a", 0, 0, 0], ["Ru", "4g", 0.1545, 0.6545, 0], ["Al", "4h", 0.3598, 0.8598, 0.5]], "relaxed_in": "r²SCAN", "starting_structure": "a calculated one from the Alexandria database"}, "ground_state": {"method": "r²SCAN", "program": "dft", "energy_above_hull_meV_per_atom": 86, "magnetic_order": "none"}, "notes_on_the_results": {"notes": ["By Löwdin's projections, Ru's d orbitals hold 7.70 electrons, and dxy + dx²−y² − (dxz + dyz)/2 − dz² is −0.18, with z along the axis of Vzz. These counts move charge from anions to cations, so they compare only between sites with like neighbours, and to about 0.03 electron. A positive imbalance makes Vzz more positive, but uneven p orbitals, which aren't counted, often outweigh it."]}, "run_times": {"this_property": ["r²SCAN single point with electric field gradients (10 atoms, 2,592 k-points): 12 s on 16 vCPUs (Intel Xeon).", "r²SCAN single point with electric field gradients (10 atoms, 1,200 k-points): 36 s on 4 vCPUs (Intel Xeon).", "r²SCAN single point (10 atoms, 550 k-points): 24 s on 4 vCPUs (Intel Xeon).", "Together these used 7.2 vCPU-minutes."]}}